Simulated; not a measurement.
{"formula": "Th6C3N2H", "space_group": "C2/m", "property": "optical response and colour of a metal", "method": {"name": "r²SCAN", "program": "dft", "known_error": "In our tests on 21 metals, its reflectance near 633 nm missed the measured one by 4 percentage points in the median, but by 19 to 28 in copper, TiN and AuAl₂, and in an earlier test by 38 in VN."}, "notes": ["The spectrum is that of independent particles, without local fields or spin–orbit coupling. The free electrons' damping isn't calculated, but taken as 0.1 eV. The transitions between bands are smeared by 0.1 eV, and their lifetimes, which would smooth peaks and dips, are left out.", "A reflectance is a flat surface's at normal incidence, and the colour is that of its mirror reflection in daylight. They and ε are means over polarisations. The film is free-standing and has that mean ε, and the sunlight is AM1.5G. The sphere is far smaller than the wavelength, and a value for a range is a mean over photon energy. The dip is the lowest clear local minimum from 390 to 750 nm, and its place is only rough.", "The lowest plasmon is taken as the first energy at which ε₁ rises through zero with an ε₂ under 2, or under 5 if that zero is sharp. The strongest peak of energy loss can lie far higher. Over 8 eV ε₁ often grazes zero, so the plasmon can be many eV wide, and another zero could have counted. Its energy hasn't been tested against measurement."], "structure": {"cell": {"a": 6.478, "b": 11.215, "c": 6.407, "beta": 109.77}, "sites": [["Th", "4i", 0.2397, 0, 0.7567], ["Th", "8j", 0.2443, 0.1728, 0.2486], ["C", "2a", 0, 0, 0], ["C", "4g", 0, 0.3299, 0], ["N", "4h", 0, 0.165, 0.5], ["H", "2d", 0, 0.5, 0.5]], "relaxed_in": "r²SCAN", "starting_structure": "a calculated one from the Alexandria database"}, "values": {"unscreened_plasma_energy_of_free_electrons_eV": 3.66, "least_unscreened_plasma_energy_over_polarisations_eV": 3.38, "polarisation_of_plasmon_and_onset": "in the direction in which the crystal conducts best", "lowest_plasmon_eV": 15.18, "interband_onset_eV": null, "reflectance_percent": {"450 nm": 32, "550 nm": 33, "633 nm": 33, "650 nm": 34}, "permittivity_at_633_nm": {"ε1": 1.7, "ε2": 7.3}, "dip_in_reflectance": {"wavelength_nm": 400, "reflectance_percent": 29}, "interband_ε2": {"0.5 eV": 78, "0.75 eV": 43, "1 eV": 16, "1.25 eV": 9.2, "1.5 eV": 7.5, "2 eV": 7.3, "3 eV": 6.9, "5 eV": 7.7}, "colour_CIELAB": {"L*": 64, "a*": -1, "b*": 1, "C*": 2}, "sunlight_absorbed_by_an_opaque_piece_percent": 49, "daylight_through_a_10_nm_film_percent": 47, "width_of_hyperbolic_range_eV": 0.0, "absorption_of_a_small_sphere_in_water_um2_per_um3": {"400 to 700 nm": 20, "700 to 1350 nm": 12}, "mean_interband_ε2_from_800_to_2500_nm": 26}, "ground_state": {"method": "r²SCAN", "program": "dft", "energy_above_hull_meV_per_atom": 11, "magnetic_order": "none"}, "notes_on_the_results": {"notes": ["The free electrons' plasma energy is 3.66 eV (3.9 at 32° from a, 3.7 along b and 3.4 at 52° from c). The plasmon is given for light polarised in the direction in which the crystal conducts best. That polarisation's ε₁ first rises through zero at 1.68 eV, but with an ε₂ of 8.0 that is too damped to count as a plasmon. The lowest zero that is sharp, or has little loss, is the plasmon at 15.18 eV.", "Up to 8 eV, the mean ε₂ of the transitions between bands has a local peak of 8.9 at 3.8 eV. For light polarised in the direction in which the crystal conducts best, the ε₂ of the transitions between bands is already over 1 at 0.3 eV, the lowest energy that is looked at, so no onset is given. A clear window, in which it stays under 1 just above the plasmon, is looked for only where the plasmon lies under 5 eV.", "At 633 nm, depending on the polarisation, the reflectance runs from 31 to 35%, a contrast of 3 points by the unrounded values.", "Between 0.5 and 5 eV, a small sphere of it in water absorbs with its most prominent peak at 1.65 eV, where its cross-section for each volume is 23 μm² per μm³ and ε is −2.4 + 6.6i for the polarisation that absorbs most. By 5 eV that cross-section has risen further, to 46. The sphere's plasmon needs ε₁ near −3.5 and a small ε₂.", "From 6.01 eV to 6.30 eV, ε₁ is negative for one polarisation and positive for another, and that is the widest of several such stretches. But to count as hyperbolic it has to be larger in size than ε₂ in both, and no such range is 0.05 eV wide. Within that stretch it comes nearest at 6.16 eV, where ε is −0.45 + 6.1i perpendicular to the ab plane and 1.6 + 5.5i along a."]}, "run_times": {"this_property": ["r²SCAN single point with independent-particle optics (12 atoms, 288 k-points, 187 bands, k·p interpolation between the k-points): 2.9 min on 16 vCPUs (Intel Xeon)."]}}